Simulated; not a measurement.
{"formula": "Sr2V2O7", "space_group": "P-1", "property": "shifts of the vibrations at Γ with pressure", "method": {"name": "harmonic modes at Γ, from force constants by perturbation theory in r²SCAN, in cells with 2% less and more volume, with the shape and atoms relaxed", "program": "The DFT code, with our own scripts for the modes and their slopes", "known_error": "In our tests on 14 insulators without moments, half of 62 measured slopes, all under 10 cm⁻¹ per GPa, were met within 0.4, and nine in ten within 1.1."}, "notes": ["A Grüneisen parameter is −d ln ν/d ln V, and a slope is that times the frequency over the bulk modulus, both at zero pressure and 0 K.", "Under 50 cm⁻¹ neither a Grüneisen parameter nor a slope counts as a value, since a small error in the forces can change them much.", "In our tests, two codes' Grüneisen parameters differed by up to 0.15 for lines above 170 cm⁻¹, and mostly by up to 0.4 for those from 90 to 150, and none under 90 was compared. For a line near 90 cm⁻¹ that pressure softens fast, they were −5.9 and −4.4.", "Polar modes are taken at their transverse frequencies.", "The cell's angles change too, so the axes' changes needn't add up to the volume's.", "The remaining notes are on the crystal's structure and ground state.", "In our tests on thirteen oxides of pentavalent V, the gap in r²SCAN was from 13% narrower than the measured one to 30% wider, and more often wider."], "values": {"highest_mode_slope_cm-1_per_GPa": 4.0, "highest_mode_gruneisen_parameter": 0.23, "least_gruneisen_parameter_of_modes_from_50_cm-1": -0.13, "modes": [{"frequency_cm-1": 46, "symmetry": "Ag", "allowed_in": "Raman", "gruneisen_parameter": null, "slope_cm-1_per_GPa": null, "kinetic_energy_and_motion": "Sr 68%, O 18%"}, {"frequency_cm-1": 48, "symmetry": "Au", "allowed_in": "infrared", "gruneisen_parameter": null, "slope_cm-1_per_GPa": null, "kinetic_energy_and_motion": "Sr 53%, O 26%, V 21%"}, {"frequency_cm-1": 50, "symmetry": "Au", "allowed_in": "infrared", "gruneisen_parameter": null, "slope_cm-1_per_GPa": null, "kinetic_energy_and_motion": "Sr 52%, O 27%, V 21%"}, {"frequency_cm-1": 60, "symmetry": "Au", "allowed_in": "infrared", "gruneisen_parameter": 1.7, "slope_cm-1_per_GPa": 1.8, "kinetic_energy_and_motion": "Sr 58%, O 30%"}, {"frequency_cm-1": 62, "symmetry": "Ag", "allowed_in": "Raman", "gruneisen_parameter": 2.3, "slope_cm-1_per_GPa": 2.6, "kinetic_energy_and_motion": "Sr 56%, O 27%, V 16%"}, {"frequency_cm-1": 67, "symmetry": "Ag", "allowed_in": "Raman", "gruneisen_parameter": 1.8, "slope_cm-1_per_GPa": 2.1, "kinetic_energy_and_motion": "Sr 65%, O 21%"}, {"frequency_cm-1": 70, "symmetry": "Au", "allowed_in": "infrared", "gruneisen_parameter": 0.8, "slope_cm-1_per_GPa": 1.0, "kinetic_energy_and_motion": "Sr 60%, O 28%"}, {"frequency_cm-1": 71, "symmetry": "Ag", "allowed_in": "Raman", "gruneisen_parameter": 1.6, "slope_cm-1_per_GPa": 2.0, "kinetic_energy_and_motion": "Sr 65%, O 22%"}, {"frequency_cm-1": 76, "symmetry": "Ag", "allowed_in": "Raman", "gruneisen_parameter": 1.2, "slope_cm-1_per_GPa": 1.6, "kinetic_energy_and_motion": "Sr 72%, O 15%"}, {"frequency_cm-1": 84, "symmetry": "Ag", "allowed_in": "Raman", "gruneisen_parameter": 1.1, "slope_cm-1_per_GPa": 1.7, "kinetic_energy_and_motion": "Sr 60%, O 22%, V 18%"}, {"frequency_cm-1": 86, "symmetry": "Au", "allowed_in": "infrared", "gruneisen_parameter": 0.9, "slope_cm-1_per_GPa": 1.3, "kinetic_energy_and_motion": "Sr 68%, O 26%"}, {"frequency_cm-1": 90, "symmetry": "Ag", "allowed_in": "Raman", "gruneisen_parameter": 1.5, "slope_cm-1_per_GPa": 2.3, "kinetic_energy_and_motion": "Sr 61%, O 24%, V 15%"}, {"frequency_cm-1": 93, "symmetry": "Au", "allowed_in": "infrared", "gruneisen_parameter": 1.8, "slope_cm-1_per_GPa": 3.0, "kinetic_energy_and_motion": "Sr 59%, O 26%, V 15%"}, {"frequency_cm-1": 95, "symmetry": "Ag", "allowed_in": "Raman", "gruneisen_parameter": 2.0, "slope_cm-1_per_GPa": 3.4, "kinetic_energy_and_motion": "Sr 48%, O 31%, V 21%"}, {"frequency_cm-1": 97, "symmetry": "Ag", "allowed_in": "Raman", "gruneisen_parameter": 2.1, "slope_cm-1_per_GPa": 3.7, "kinetic_energy_and_motion": "Sr 56%, O 28%, V 16%"}, {"frequency_cm-1": 104, "symmetry": "Ag", "allowed_in": "Raman", "gruneisen_parameter": 1.4, "slope_cm-1_per_GPa": 2.6, "kinetic_energy_and_motion": "Sr 49%, O 30%, V 21%"}, {"frequency_cm-1": 108, "symmetry": "Ag", "allowed_in": "Raman", "gruneisen_parameter": 1.7, "slope_cm-1_per_GPa": 3.2, "kinetic_energy_and_motion": "Sr 47%, O 44%"}, {"frequency_cm-1": 110, "symmetry": "Au", "allowed_in": "infrared", "gruneisen_parameter": 1.6, "slope_cm-1_per_GPa": 3.1, "kinetic_energy_and_motion": "Sr 70%, O 24%"}, {"frequency_cm-1": 114, "symmetry": "Au", "allowed_in": "infrared", "gruneisen_parameter": 1.9, "slope_cm-1_per_GPa": 4.0, "kinetic_energy_and_motion": "O 46%, Sr 40%"}, {"frequency_cm-1": 117, "symmetry": "Ag", "allowed_in": "Raman", "gruneisen_parameter": 1.2, "slope_cm-1_per_GPa": 2.5, "kinetic_energy_and_motion": "Sr 62%, O 21%, V 17%"}, {"frequency_cm-1": 122, "symmetry": "Au", "allowed_in": "infrared", "gruneisen_parameter": 1.8, "slope_cm-1_per_GPa": 4.0, "kinetic_energy_and_motion": "Sr 53%, O 28%, V 19%"}, {"frequency_cm-1": 124, "symmetry": "Ag", "allowed_in": "Raman", "gruneisen_parameter": 1.9, "slope_cm-1_per_GPa": 4.2, "kinetic_energy_and_motion": "Sr 47%, O 30%, V 22%"}, {"frequency_cm-1": 125, "symmetry": "Au", "allowed_in": "infrared", "gruneisen_parameter": 1.5, "slope_cm-1_per_GPa": 3.4, "kinetic_energy_and_motion": "Sr 57%, O 29%"}, {"frequency_cm-1": 130, "symmetry": "Au", "allowed_in": "infrared", "gruneisen_parameter": 1.4, "slope_cm-1_per_GPa": 3.2, "kinetic_energy_and_motion": "Sr 43%, O 37%, V 20%"}, {"frequency_cm-1": 135, "symmetry": "Au", "allowed_in": "infrared", "gruneisen_parameter": 1.4, "slope_cm-1_per_GPa": 3.4, "kinetic_energy_and_motion": "Sr 65%, O 25%"}, {"frequency_cm-1": 135, "symmetry": "Ag", "allowed_in": "Raman", "gruneisen_parameter": 2.0, "slope_cm-1_per_GPa": 4.8, "kinetic_energy_and_motion": "Sr 60%, O 29%"}, {"frequency_cm-1": 136, "symmetry": "Au", "allowed_in": "infrared", "gruneisen_parameter": 1.7, "slope_cm-1_per_GPa": 4.2, "kinetic_energy_and_motion": "O 47%, Sr 30%, V 23%"}, {"frequency_cm-1": 138, "symmetry": "Ag", "allowed_in": "Raman", "gruneisen_parameter": 2.6, "slope_cm-1_per_GPa": 6.3, "kinetic_energy_and_motion": "O 55%, V 29%, Sr 15%"}, {"frequency_cm-1": 138, "symmetry": "Ag", "allowed_in": "Raman", "gruneisen_parameter": 2.1, "slope_cm-1_per_GPa": 5.3, "kinetic_energy_and_motion": "O 47%, V 27%, Sr 26%"}, {"frequency_cm-1": 139, "symmetry": "Au", "allowed_in": "infrared", "gruneisen_parameter": 2.1, "slope_cm-1_per_GPa": 5.2, "kinetic_energy_and_motion": "Sr 58%, O 26%, V 16%"}, {"frequency_cm-1": 144, "symmetry": "Ag", "allowed_in": "Raman", "gruneisen_parameter": 2.0, "slope_cm-1_per_GPa": 5.1, "kinetic_energy_and_motion": "O 51%, Sr 29%, V 21%"}, {"frequency_cm-1": 147, "symmetry": "Au", "allowed_in": "infrared", "gruneisen_parameter": 2.2, "slope_cm-1_per_GPa": 5.8, "kinetic_energy_and_motion": "O 47%, Sr 34%, V 19%"}, {"frequency_cm-1": 149, "symmetry": "Ag", "allowed_in": "Raman", "gruneisen_parameter": 2.2, "slope_cm-1_per_GPa": 5.8, "kinetic_energy_and_motion": "O 52%, V 26%, Sr 21%"}, {"frequency_cm-1": 152, "symmetry": "Au", "allowed_in": "infrared", "gruneisen_parameter": 1.4, "slope_cm-1_per_GPa": 3.7, "kinetic_energy_and_motion": "O 44%, Sr 34%, V 22%"}, {"frequency_cm-1": 155, "symmetry": "Ag", "allowed_in": "Raman", "gruneisen_parameter": 2.2, "slope_cm-1_per_GPa": 6.1, "kinetic_energy_and_motion": "O 42%, Sr 35%, V 23%"}, {"frequency_cm-1": 160, "symmetry": "Ag", "allowed_in": "Raman", "gruneisen_parameter": 2.0, "slope_cm-1_per_GPa": 5.7, "kinetic_energy_and_motion": "O 42%, Sr 38%, V 20%"}, {"frequency_cm-1": 163, "symmetry": "Au", "allowed_in": "infrared", "gruneisen_parameter": 2.2, "slope_cm-1_per_GPa": 6.4, "kinetic_energy_and_motion": "Sr 41%, O 33%, V 26%"}, {"frequency_cm-1": 167, "symmetry": "Au", "allowed_in": "infrared", "gruneisen_parameter": 2.1, "slope_cm-1_per_GPa": 6.4, "kinetic_energy_and_motion": "O 53%, V 25%, Sr 22%"}, {"frequency_cm-1": 168, "symmetry": "Ag", "allowed_in": "Raman", "gruneisen_parameter": 2.2, "slope_cm-1_per_GPa": 6.7, "kinetic_energy_and_motion": "O 43%, Sr 32%, V 25%"}, {"frequency_cm-1": 172, "symmetry": "Au", "allowed_in": "infrared", "gruneisen_parameter": 2.09, "slope_cm-1_per_GPa": 6.4, "kinetic_energy_and_motion": "O 65%, V 20%; bends V₂O₇ groups"}, {"frequency_cm-1": 176, "symmetry": "Ag", "allowed_in": "Raman", "gruneisen_parameter": 1.77, "slope_cm-1_per_GPa": 5.6, "kinetic_energy_and_motion": "O 47%, V 29%, Sr 25%"}, {"frequency_cm-1": 176, "symmetry": "Au", "allowed_in": "infrared", "gruneisen_parameter": 2.27, "slope_cm-1_per_GPa": 7.2, "kinetic_energy_and_motion": "O 64%, Sr 21%, V 15%"}, {"frequency_cm-1": 180, "symmetry": "Au", "allowed_in": "infrared", "gruneisen_parameter": 1.76, "slope_cm-1_per_GPa": 5.7, "kinetic_energy_and_motion": "O 77%"}, {"frequency_cm-1": 183, "symmetry": "Ag", "allowed_in": "Raman", "gruneisen_parameter": 1.79, "slope_cm-1_per_GPa": 5.9, "kinetic_energy_and_motion": "O 70%, Sr 19%"}, {"frequency_cm-1": 185, "symmetry": "Ag", "allowed_in": "Raman", "gruneisen_parameter": 1.41, "slope_cm-1_per_GPa": 4.7, "kinetic_energy_and_motion": "O 65%, V 24%; bends V₂O₇ groups"}, {"frequency_cm-1": 192, "symmetry": "Au", "allowed_in": "infrared", "gruneisen_parameter": 1.72, "slope_cm-1_per_GPa": 5.9, "kinetic_energy_and_motion": "O 71%"}, {"frequency_cm-1": 194, "symmetry": "Ag", "allowed_in": "Raman", "gruneisen_parameter": 1.49, "slope_cm-1_per_GPa": 5.1, "kinetic_energy_and_motion": "O 59%, Sr 24%, V 17%; bends V₂O₇ groups"}, {"frequency_cm-1": 199, "symmetry": "Ag", "allowed_in": "Raman", "gruneisen_parameter": 1.87, "slope_cm-1_per_GPa": 6.6, "kinetic_energy_and_motion": "O 87%; turns V₂O₇ groups"}, {"frequency_cm-1": 200, "symmetry": "Au", "allowed_in": "infrared", "gruneisen_parameter": 1.43, "slope_cm-1_per_GPa": 5.1, "kinetic_energy_and_motion": "O 62%, V 22%, Sr 17%"}, {"frequency_cm-1": 201, "symmetry": "Au", "allowed_in": "infrared", "gruneisen_parameter": 1.2, "slope_cm-1_per_GPa": 4.3, "kinetic_energy_and_motion": "O 79%, V 16%; bends V₂O₇ groups"}, {"frequency_cm-1": 204, "symmetry": "Ag", "allowed_in": "Raman", "gruneisen_parameter": 1.61, "slope_cm-1_per_GPa": 5.9, "kinetic_energy_and_motion": "O 69%, Sr 17%; bends V₂O₇ groups"}, {"frequency_cm-1": 205, "symmetry": "Au", "allowed_in": "infrared", "gruneisen_parameter": 1.87, "slope_cm-1_per_GPa": 6.8, "kinetic_energy_and_motion": "O 71%; bends V₂O₇ groups"}, {"frequency_cm-1": 207, "symmetry": "Ag", "allowed_in": "Raman", "gruneisen_parameter": 1.89, "slope_cm-1_per_GPa": 7.0, "kinetic_energy_and_motion": "O 63%, Sr 19%, V 18%; bends V₂O₇ groups"}, {"frequency_cm-1": 212, "symmetry": "Au", "allowed_in": "infrared", "gruneisen_parameter": 1.6, "slope_cm-1_per_GPa": 6.1, "kinetic_energy_and_motion": "O 60%, Sr 25%, V 15%"}, {"frequency_cm-1": 213, "symmetry": "Ag", "allowed_in": "Raman", "gruneisen_parameter": 1.73, "slope_cm-1_per_GPa": 6.6, "kinetic_energy_and_motion": "O 68%, Sr 19%"}, {"frequency_cm-1": 218, "symmetry": "Au", "allowed_in": "infrared", "gruneisen_parameter": 1.4, "slope_cm-1_per_GPa": 5.5, "kinetic_energy_and_motion": "O 78%; bends V₂O₇ groups"}, {"frequency_cm-1": 224, "symmetry": "Ag", "allowed_in": "Raman", "gruneisen_parameter": 1.3, "slope_cm-1_per_GPa": 5.2, "kinetic_energy_and_motion": "O 85%; bends V₂O₇ groups"}, {"frequency_cm-1": 233, "symmetry": "Au", "allowed_in": "infrared", "gruneisen_parameter": 0.4, "slope_cm-1_per_GPa": 1.7, "kinetic_energy_and_motion": "O 78%, V 17%; bends V₂O₇ groups"}, {"frequency_cm-1": 239, "symmetry": "Ag", "allowed_in": "Raman", "gruneisen_parameter": 1.01, "slope_cm-1_per_GPa": 4.3, "kinetic_energy_and_motion": "O 73%, V 16%; bends V₂O₇ groups"}, {"frequency_cm-1": 253, "symmetry": "Au", "allowed_in": "infrared", "gruneisen_parameter": 0.44, "slope_cm-1_per_GPa": 2.0, "kinetic_energy_and_motion": "O 79%, V 15%; bends V₂O₇ groups"}, {"frequency_cm-1": 255, "symmetry": "Ag", "allowed_in": "Raman", "gruneisen_parameter": 0.56, "slope_cm-1_per_GPa": 2.5, "kinetic_energy_and_motion": "O 79%, V 17%; bends V₂O₇ groups"}, {"frequency_cm-1": 256, "symmetry": "Au", "allowed_in": "infrared", "gruneisen_parameter": 0.4, "slope_cm-1_per_GPa": 1.8, "kinetic_energy_and_motion": "O 85%; bends V₂O₇ groups"}, {"frequency_cm-1": 260, "symmetry": "Ag", "allowed_in": "Raman", "gruneisen_parameter": 0.54, "slope_cm-1_per_GPa": 2.5, "kinetic_energy_and_motion": "O 80%; bends V₂O₇ groups"}, {"frequency_cm-1": 270, "symmetry": "Au", "allowed_in": "infrared", "gruneisen_parameter": 0.38, "slope_cm-1_per_GPa": 1.9, "kinetic_energy_and_motion": "O 75%, V 21%; bends V₂O₇ groups"}, {"frequency_cm-1": 270, "symmetry": "Ag", "allowed_in": "Raman", "gruneisen_parameter": 0.59, "slope_cm-1_per_GPa": 2.8, "kinetic_energy_and_motion": "O 78%, V 20%; bends V₂O₇ groups"}, {"frequency_cm-1": 274, "symmetry": "Au", "allowed_in": "infrared", "gruneisen_parameter": 0.72, "slope_cm-1_per_GPa": 3.5, "kinetic_energy_and_motion": "O 89%; bends V₂O₇ groups"}, {"frequency_cm-1": 276, "symmetry": "Ag", "allowed_in": "Raman", "gruneisen_parameter": 0.45, "slope_cm-1_per_GPa": 2.2, "kinetic_energy_and_motion": "O 83%; bends V₂O₇ groups"}, {"frequency_cm-1": 278, "symmetry": "Au", "allowed_in": "infrared", "gruneisen_parameter": 0.62, "slope_cm-1_per_GPa": 3.1, "kinetic_energy_and_motion": "O 83%, V 16%; bends V₂O₇ groups"}, {"frequency_cm-1": 288, "symmetry": "Ag", "allowed_in": "Raman", "gruneisen_parameter": 0.35, "slope_cm-1_per_GPa": 1.8, "kinetic_energy_and_motion": "O 79%, V 18%; bends V₂O₇ groups"}, {"frequency_cm-1": 324, "symmetry": "Au", "allowed_in": "infrared", "gruneisen_parameter": -0.13, "slope_cm-1_per_GPa": -0.8, "kinetic_energy_and_motion": "O 83%, V 16%; bends V₂O₇ groups"}, {"frequency_cm-1": 325, "symmetry": "Au", "allowed_in": "infrared", "gruneisen_parameter": 0.04, "slope_cm-1_per_GPa": 0.2, "kinetic_energy_and_motion": "O 84%, V 15%; bends V₂O₇ groups"}, {"frequency_cm-1": 342, "symmetry": "Ag", "allowed_in": "Raman", "gruneisen_parameter": 0.31, "slope_cm-1_per_GPa": 1.9, "kinetic_energy_and_motion": "O 91%; bends V₂O₇ groups"}, {"frequency_cm-1": 345, "symmetry": "Ag", "allowed_in": "Raman", "gruneisen_parameter": 0.32, "slope_cm-1_per_GPa": 2.0, "kinetic_energy_and_motion": "O 92%; bends V₂O₇ groups"}, {"frequency_cm-1": 349, "symmetry": "Au", "allowed_in": "infrared", "gruneisen_parameter": 0.33, "slope_cm-1_per_GPa": 2.0, "kinetic_energy_and_motion": "O 89%; bends V₂O₇ groups"}, {"frequency_cm-1": 350, "symmetry": "Ag", "allowed_in": "Raman", "gruneisen_parameter": 0.32, "slope_cm-1_per_GPa": 2.0, "kinetic_energy_and_motion": "O 93%; bends V₂O₇ groups"}, {"frequency_cm-1": 356, "symmetry": "Ag", "allowed_in": "Raman", "gruneisen_parameter": 0.41, "slope_cm-1_per_GPa": 2.6, "kinetic_energy_and_motion": "O 90%; bends V₂O₇ groups"}, {"frequency_cm-1": 356, "symmetry": "Au", "allowed_in": "infrared", "gruneisen_parameter": 0.26, "slope_cm-1_per_GPa": 1.6, "kinetic_energy_and_motion": "O 87%; bends V₂O₇ groups"}, {"frequency_cm-1": 362, "symmetry": "Au", "allowed_in": "infrared", "gruneisen_parameter": 0.48, "slope_cm-1_per_GPa": 3.1, "kinetic_energy_and_motion": "O 93%; bends V₂O₇ groups"}, {"frequency_cm-1": 368, "symmetry": "Ag", "allowed_in": "Raman", "gruneisen_parameter": 0.44, "slope_cm-1_per_GPa": 2.9, "kinetic_energy_and_motion": "O 87%; bends V₂O₇ groups"}, {"frequency_cm-1": 371, "symmetry": "Au", "allowed_in": "infrared", "gruneisen_parameter": 0.48, "slope_cm-1_per_GPa": 3.2, "kinetic_energy_and_motion": "O 91%; bends V₂O₇ groups"}, {"frequency_cm-1": 375, "symmetry": "Ag", "allowed_in": "Raman", "gruneisen_parameter": 0.46, "slope_cm-1_per_GPa": 3.1, "kinetic_energy_and_motion": "O 90%; bends V₂O₇ groups"}, {"frequency_cm-1": 378, "symmetry": "Au", "allowed_in": "infrared", "gruneisen_parameter": 0.48, "slope_cm-1_per_GPa": 3.3, "kinetic_energy_and_motion": "O 85%, V 15%; bends V₂O₇ groups"}, {"frequency_cm-1": 378, "symmetry": "Ag", "allowed_in": "Raman", "gruneisen_parameter": 0.34, "slope_cm-1_per_GPa": 2.3, "kinetic_energy_and_motion": "O 86%; bends V₂O₇ groups"}, {"frequency_cm-1": 381, "symmetry": "Au", "allowed_in": "infrared", "gruneisen_parameter": 0.33, "slope_cm-1_per_GPa": 2.2, "kinetic_energy_and_motion": "O 85%; bends V₂O₇ groups"}, {"frequency_cm-1": 386, "symmetry": "Au", "allowed_in": "infrared", "gruneisen_parameter": 0.48, "slope_cm-1_per_GPa": 3.3, "kinetic_energy_and_motion": "O 88%; bends V₂O₇ groups"}, {"frequency_cm-1": 390, "symmetry": "Au", "allowed_in": "infrared", "gruneisen_parameter": 0.48, "slope_cm-1_per_GPa": 3.4, "kinetic_energy_and_motion": "O 89%; bends V₂O₇ groups"}, {"frequency_cm-1": 390, "symmetry": "Ag", "allowed_in": "Raman", "gruneisen_parameter": 0.51, "slope_cm-1_per_GPa": 3.5, "kinetic_energy_and_motion": "O 87%; bends V₂O₇ groups"}, {"frequency_cm-1": 391, "symmetry": "Ag", "allowed_in": "Raman", "gruneisen_parameter": 0.45, "slope_cm-1_per_GPa": 3.1, "kinetic_energy_and_motion": "O 86%; bends V₂O₇ groups"}, {"frequency_cm-1": 398, "symmetry": "Ag", "allowed_in": "Raman", "gruneisen_parameter": 0.55, "slope_cm-1_per_GPa": 3.9, "kinetic_energy_and_motion": "O 88%; bends V₂O₇ groups"}, {"frequency_cm-1": 400, "symmetry": "Au", "allowed_in": "infrared", "gruneisen_parameter": 0.48, "slope_cm-1_per_GPa": 3.4, "kinetic_energy_and_motion": "O 83%, V 17%; bends V₂O₇ groups"}, {"frequency_cm-1": 403, "symmetry": "Ag", "allowed_in": "Raman", "gruneisen_parameter": 0.41, "slope_cm-1_per_GPa": 3.0, "kinetic_energy_and_motion": "O 88%; bends V₂O₇ groups"}, {"frequency_cm-1": 405, "symmetry": "Ag", "allowed_in": "Raman", "gruneisen_parameter": 0.4, "slope_cm-1_per_GPa": 2.9, "kinetic_energy_and_motion": "O 84%, V 15%; bends V₂O₇ groups"}, {"frequency_cm-1": 406, "symmetry": "Au", "allowed_in": "infrared", "gruneisen_parameter": 0.49, "slope_cm-1_per_GPa": 3.6, "kinetic_energy_and_motion": "O 86%; bends V₂O₇ groups"}, {"frequency_cm-1": 414, "symmetry": "Au", "allowed_in": "infrared", "gruneisen_parameter": 0.43, "slope_cm-1_per_GPa": 3.1, "kinetic_energy_and_motion": "O 86%; bends V₂O₇ groups"}, {"frequency_cm-1": 415, "symmetry": "Ag", "allowed_in": "Raman", "gruneisen_parameter": 0.49, "slope_cm-1_per_GPa": 3.6, "kinetic_energy_and_motion": "O 88%; bends V₂O₇ groups"}, {"frequency_cm-1": 419, "symmetry": "Ag", "allowed_in": "Raman", "gruneisen_parameter": 0.52, "slope_cm-1_per_GPa": 3.9, "kinetic_energy_and_motion": "O 88%; bends V₂O₇ groups"}, {"frequency_cm-1": 423, "symmetry": "Au", "allowed_in": "infrared", "gruneisen_parameter": 0.46, "slope_cm-1_per_GPa": 3.5, "kinetic_energy_and_motion": "O 88%; bends V₂O₇ groups"}, {"frequency_cm-1": 594, "symmetry": "Au", "allowed_in": "infrared", "gruneisen_parameter": 0.68, "slope_cm-1_per_GPa": 7.2, "kinetic_energy_and_motion": "O 64%, V 36%; stretches V–O symmetrically"}, {"frequency_cm-1": 598, "symmetry": "Au", "allowed_in": "infrared", "gruneisen_parameter": 0.67, "slope_cm-1_per_GPa": 7.1, "kinetic_energy_and_motion": "O 63%, V 37%; stretches V–O symmetrically"}, {"frequency_cm-1": 599, "symmetry": "Ag", "allowed_in": "Raman", "gruneisen_parameter": 0.63, "slope_cm-1_per_GPa": 6.7, "kinetic_energy_and_motion": "O 63%, V 37%; stretches V–O symmetrically"}, {"frequency_cm-1": 600, "symmetry": "Ag", "allowed_in": "Raman", "gruneisen_parameter": 0.7, "slope_cm-1_per_GPa": 7.5, "kinetic_energy_and_motion": "O 65%, V 35%; stretches V–O symmetrically"}, {"frequency_cm-1": 725, "symmetry": "Ag", "allowed_in": "Raman", "gruneisen_parameter": 0.1, "slope_cm-1_per_GPa": 1.4, "kinetic_energy_and_motion": "O 74%, V 26%; stretches V–O antisymmetrically"}, {"frequency_cm-1": 729, "symmetry": "Au", "allowed_in": "infrared", "gruneisen_parameter": 0.18, "slope_cm-1_per_GPa": 2.4, "kinetic_energy_and_motion": "O 74%, V 26%; stretches V–O antisymmetrically"}, {"frequency_cm-1": 741, "symmetry": "Ag", "allowed_in": "Raman", "gruneisen_parameter": 0.3, "slope_cm-1_per_GPa": 3.9, "kinetic_energy_and_motion": "O 73%, V 27%; stretches V–O antisymmetrically"}, {"frequency_cm-1": 765, "symmetry": "Au", "allowed_in": "infrared", "gruneisen_parameter": 0.25, "slope_cm-1_per_GPa": 3.5, "kinetic_energy_and_motion": "O 71%, V 29%; stretches V–O antisymmetrically"}, {"frequency_cm-1": 819, "symmetry": "Au", "allowed_in": "infrared", "gruneisen_parameter": 0.34, "slope_cm-1_per_GPa": 5.0, "kinetic_energy_and_motion": "O 67%, V 33%; stretches V–O antisymmetrically"}, {"frequency_cm-1": 827, "symmetry": "Ag", "allowed_in": "Raman", "gruneisen_parameter": 0.2, "slope_cm-1_per_GPa": 3.0, "kinetic_energy_and_motion": "O 71%, V 29%; stretches V–O antisymmetrically"}, {"frequency_cm-1": 832, "symmetry": "Au", "allowed_in": "infrared", "gruneisen_parameter": 0.22, "slope_cm-1_per_GPa": 3.3, "kinetic_energy_and_motion": "O 69%, V 31%; stretches V–O antisymmetrically"}, {"frequency_cm-1": 839, "symmetry": "Ag", "allowed_in": "Raman", "gruneisen_parameter": 0.41, "slope_cm-1_per_GPa": 6.2, "kinetic_energy_and_motion": "O 71%, V 29%; stretches V–O antisymmetrically"}, {"frequency_cm-1": 845, "symmetry": "Au", "allowed_in": "infrared", "gruneisen_parameter": 0.28, "slope_cm-1_per_GPa": 4.2, "kinetic_energy_and_motion": "O 71%, V 29%; stretches V–O antisymmetrically"}, {"frequency_cm-1": 851, "symmetry": "Ag", "allowed_in": "Raman", "gruneisen_parameter": 0.35, "slope_cm-1_per_GPa": 5.3, "kinetic_energy_and_motion": "O 67%, V 33%; stretches V–O antisymmetrically"}, {"frequency_cm-1": 862, "symmetry": "Au", "allowed_in": "infrared", "gruneisen_parameter": 0.28, "slope_cm-1_per_GPa": 4.3, "kinetic_energy_and_motion": "O 86%; stretches V–O"}, {"frequency_cm-1": 864, "symmetry": "Ag", "allowed_in": "Raman", "gruneisen_parameter": 0.21, "slope_cm-1_per_GPa": 3.2, "kinetic_energy_and_motion": "O 71%, V 29%; stretches V–O antisymmetrically"}, {"frequency_cm-1": 868, "symmetry": "Au", "allowed_in": "infrared", "gruneisen_parameter": 0.23, "slope_cm-1_per_GPa": 3.6, "kinetic_energy_and_motion": "O 83%, V 17%; stretches V–O"}, {"frequency_cm-1": 868, "symmetry": "Ag", "allowed_in": "Raman", "gruneisen_parameter": 0.29, "slope_cm-1_per_GPa": 4.5, "kinetic_energy_and_motion": "O 74%, V 26%; stretches V–O"}, {"frequency_cm-1": 882, "symmetry": "Ag", "allowed_in": "Raman", "gruneisen_parameter": 0.17, "slope_cm-1_per_GPa": 2.7, "kinetic_energy_and_motion": "O 85%; stretches V–O"}, {"frequency_cm-1": 887, "symmetry": "Au", "allowed_in": "infrared", "gruneisen_parameter": 0.14, "slope_cm-1_per_GPa": 2.2, "kinetic_energy_and_motion": "O 72%, V 28%; stretches V–O antisymmetrically"}, {"frequency_cm-1": 896, "symmetry": "Au", "allowed_in": "infrared", "gruneisen_parameter": 0.15, "slope_cm-1_per_GPa": 2.4, "kinetic_energy_and_motion": "O 69%, V 30%; stretches V–O antisymmetrically"}, {"frequency_cm-1": 898, "symmetry": "Ag", "allowed_in": "Raman", "gruneisen_parameter": 0.13, "slope_cm-1_per_GPa": 2.1, "kinetic_energy_and_motion": "O 80%, V 20%; stretches V–O"}, {"frequency_cm-1": 904, "symmetry": "Au", "allowed_in": "infrared", "gruneisen_parameter": 0.21, "slope_cm-1_per_GPa": 3.5, "kinetic_energy_and_motion": "O 82%, V 18%; stretches V–O"}, {"frequency_cm-1": 905, "symmetry": "Ag", "allowed_in": "Raman", "gruneisen_parameter": 0.31, "slope_cm-1_per_GPa": 5.1, "kinetic_energy_and_motion": "O 77%, V 23%; stretches V–O"}, {"frequency_cm-1": 909, "symmetry": "Au", "allowed_in": "infrared", "gruneisen_parameter": 0.23, "slope_cm-1_per_GPa": 3.8, "kinetic_energy_and_motion": "O 81%, V 19%; stretches V–O"}, {"frequency_cm-1": 911, "symmetry": "Ag", "allowed_in": "Raman", "gruneisen_parameter": 0.37, "slope_cm-1_per_GPa": 6.0, "kinetic_energy_and_motion": "O 81%, V 19%; stretches V–O"}, {"frequency_cm-1": 913, "symmetry": "Au", "allowed_in": "infrared", "gruneisen_parameter": 0.26, "slope_cm-1_per_GPa": 4.2, "kinetic_energy_and_motion": "O 78%, V 22%; stretches V–O"}, {"frequency_cm-1": 924, "symmetry": "Ag", "allowed_in": "Raman", "gruneisen_parameter": 0.15, "slope_cm-1_per_GPa": 2.4, "kinetic_energy_and_motion": "O 80%, V 20%; stretches V–O"}, {"frequency_cm-1": 926, "symmetry": "Ag", "allowed_in": "Raman", "gruneisen_parameter": 0.26, "slope_cm-1_per_GPa": 4.3, "kinetic_energy_and_motion": "O 75%, V 25%; stretches V–O"}, {"frequency_cm-1": 932, "symmetry": "Au", "allowed_in": "infrared", "gruneisen_parameter": 0.19, "slope_cm-1_per_GPa": 3.1, "kinetic_energy_and_motion": "O 75%, V 25%; stretches V–O"}, {"frequency_cm-1": 936, "symmetry": "Ag", "allowed_in": "Raman", "gruneisen_parameter": 0.15, "slope_cm-1_per_GPa": 2.5, "kinetic_energy_and_motion": "O 71%, V 29%; stretches V–O antisymmetrically"}, {"frequency_cm-1": 948, "symmetry": "Au", "allowed_in": "infrared", "gruneisen_parameter": 0.23, "slope_cm-1_per_GPa": 4.0, "kinetic_energy_and_motion": "O 74%, V 26%; stretches V–O"}], "bulk_modulus_GPa": 56, "percent_change_of_axes_for_1_percent_of_volume": {"a": 0.36, "b": 0.39, "c": 0.2}}, "structure": {"cell": {"a": 7.052, "b": 7.1, "c": 12.979, "alpha": 99.2, "beta": 93.59, "gamma": 90.88}, "sites": [["Sr", "2i", 0.0751, 0.3421, 0.3444], ["Sr", "2i", 0.2472, 0.7336, 0.1535], ["Sr", "2i", 0.3291, 0.2859, 0.6389], ["Sr", "2i", 0.3656, 0.8738, 0.8621], ["V", "2i", 0.158, 0.8189, 0.4173], ["V", "2i", 0.165, 0.196, 0.0891], ["V", "2i", 0.2203, 0.3987, 0.8909], ["V", "2i", 0.4453, 0.8023, 0.6133], ["O", "2i", 0.0089, 0.3266, 0.5455], ["O", "2i", 0.0074, 0.8717, 0.8406], ["O", "2i", 0.0495, 0.971, 0.3506], ["O", "2i", 0.0731, 0.2827, 0.9723], ["O", "2i", 0.0742, 0.4341, 0.7887], ["O", "2i", 0.3003, 0.6748, 0.3406], ["O", "2i", 0.3013, 0.3629, 0.1652], ["O", "2i", 0.3026, 0.6586, 0.6706], ["O", "2i", 0.3043, 0.9363, 0.5305], ["O", "2i", 0.309, 0.0093, 0.0533], ["O", "2i", 0.3133, 0.6032, 0.9576], ["O", "2i", 0.3843, 0.3182, 0.4507], ["O", "2i", 0.3912, 0.2526, 0.8405], ["O", "2i", 0.4586, 0.0338, 0.29]], "relaxed_in": "r²SCAN", "starting_structure": "a calculated one from the Materials Project"}, "ground_state": {"method": "r²SCAN", "program": "dft", "energy_above_hull_meV_per_atom": 0, "magnetic_order": "none"}, "notes_on_the_results": {"notes": ["A separate calculation of its harmonic spectrum, by frozen waves, found no imaginary mode at its own wavevectors."]}, "run_times": {"this_property": ["r²SCAN relaxation in a fixed cell, 9 runs (44 atoms, 72 k-points): from 81 s (4 steps) to 3.0 min (6 steps) on 16 vCPUs (AMD EPYC), summing to 17 min.", "r²SCAN DFPT Γ-point phonons with their ground state, 3 runs (44 atoms, 18 k-points): 1.9 to 2.7 min each on 16 vCPUs (AMD EPYC), summing to 6.6 min.", "Together these used 6.3 vCPU-hours."]}}